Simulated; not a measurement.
{"formula": "RuO2", "space_group": "P4_2/mnm", "property": "surface energy and work function", "of": {"face": "(1 0 0)", "termination": "O, with Ru at 0.88 Å beneath it as cut"}, "method": {"name": "r²SCAN on a slab", "program": "dft", "known_error": "In our r²SCAN tests on four faces of Fe and Ni, work functions were 0.25 to 1.0 eV too low, and Fe's mean surface energy matched measurement; other magnets' are untested."}, "notes": ["The slab was started in the crystal's magnetic order, and no other was tried at the face.", "The surface stress is rough: in our test on one face of a metal, it went from 0.8 to 1.9 N/m with the mesh and the thickness.", "The moments are sizes, for each element's outermost atoms, however deep those lie. Each is within a sphere whose radius is about 0.4 of its atom's shortest bond, so a change in that bond at the face changes the value by that alone.", "The cut breaks 14.3 Ru–O (1.94 Å) bonds per nm², for the two new faces together.", "The slab is bare and stoichiometric. A learned potential (PET-OMat) chose its cut and starting positions, from which r²SCAN relaxed it. A reconstruction may have been missed, and no other thickness was tried.", "The remaining notes are on the crystal's structure and ground state.", "Without a U, r²SCAN can turn an insulating oxide or halide with moments into a metal.", "r²SCAN can give a metal moments that are too large, or that the real one lacks, and can choose the wrong order."], "caution": "The crystal's structure or ground state is in some doubt; see the notes after the results.", "values": {"surface_energy_J_per_m2": 1.73, "work_function_eV": 5.94, "tensile_surface_stress_averaged_over_directions_N_per_m": 1.3, "outer_atoms_move_out_from_slab_middle_A": {"O": 0.05}, "moment_within_spheres_of_topmost_atoms_μB": {"Ru": 0.9}, "their_moment_within_spheres_in_the_crystal_μB": {"Ru": 0.75}}, "measured": ["Measured on RuO2 (P42/mnm): work function 5.1 eV.", "Measured on RuO2 (P42/mnm): work function 4.9 eV.", "Measured on RuO2 (P42/mnm): work function 4.95 eV (uniformly oxidised above 600 C)."], "structure": {"cell": {"a": 4.497, "c": 3.11}, "sites": [["Ru", "2a", 0, 0, 0], ["O", "4f", 0.3045, 0.3045, 0]], "relaxed_in": "r²SCAN", "starting_structure": "a measured one from the Crystallography Open Database", "slab": {"atoms": 18, "thickness_A": 13.5, "surface_cell": {"a": 3.11, "b": 4.5, "gamma": 90.0}}}, "ground_state": {"method": "r²SCAN", "program": "dft", "energy_above_hull_meV_per_atom": 0, "magnetic_order": "antiferromagnetic"}, "notes_on_the_results": {"notes": ["The remaining notes are on the crystal's structure and ground state.", "The ground state leaves out spin–orbit coupling, which is strong on Ru, and can change or remove the moments, and with them the order and any gap."]}, "run_times": {"this_property": ["The learned potential PET-OMat, first guess at the structure, which DFT may not use (6 atoms): 14 s on 4 vCPUs (AMD EPYC).", "The learned potential PET-OMat, screening and relaxations of candidate slabs, 3 runs (at most 96 atoms): from 23 s (1 face) to 3.9 min (13 faces) on 16 vCPUs, summing to 4.8 min.", "r²SCAN relaxation in a fixed cell, 4 runs (spin-polarised, cell with vacuum): from 1.7 min (24 atoms, 72 k-points, 4 steps) to 8.5 min (30 atoms, 63 k-points, 5 steps) on 16 vCPUs, summing to 16 min.", "r²SCAN single point, 6 runs (spin-polarised): from 36 s (6 atoms, 3,402 k-points) to 3.1 min (30 atoms, 130 k-points, cell with vacuum) on 16 vCPUs (AMD EPYC), summing to 9.9 min.", "Together these used 8.2 vCPU-hours.", "These runs were for 3 cuts of its faces together."]}}